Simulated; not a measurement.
{"formula": "Ca3Pd2P3", "space_group": "Cmcm", "property": "optical response and colour of a metal", "method": {"name": "r²SCAN", "program": "dft", "known_error": "In our tests on 21 metals, its reflectance near 633 nm missed the measured one by 4 percentage points in the median, but by 19 to 28 in copper, TiN and AuAl₂, and in an earlier test by 38 in VN."}, "notes": ["The spectrum is that of independent particles, without local fields or spin–orbit coupling. The free electrons' damping isn't calculated, but taken as 0.1 eV. The transitions between bands are smeared by 0.1 eV, and their lifetimes, which would smooth peaks and dips, are left out.", "A reflectance is a flat surface's at normal incidence, and the colour is that of its mirror reflection in daylight. They and ε are means over polarisations. The film is free-standing and has that mean ε, and the sunlight is AM1.5G. The sphere is far smaller than the wavelength, and a value for a range is a mean over photon energy.", "The lowest plasmon is taken as the first energy at which ε₁ rises through zero with an ε₂ under 2, or under 5 if that zero is sharp. The strongest peak of energy loss can lie far higher. Over 8 eV ε₁ often grazes zero, so the plasmon can be many eV wide, and another zero could have counted. Its energy hasn't been tested against measurement."], "values": {"unscreened_plasma_energy_of_free_electrons_eV": 2.71, "least_unscreened_plasma_energy_over_polarisations_eV": 1.65, "polarisation_of_plasmon_and_onset": "along a", "lowest_plasmon_eV": 15.43, "interband_onset_eV": null, "reflectance_percent": {"450 nm": 36, "550 nm": 34, "633 nm": 34, "650 nm": 34}, "permittivity_at_633_nm": {"ε1": 8.6, "ε2": 8.5}, "interband_ε2": {"0.5 eV": 10, "0.75 eV": 3.5, "1 eV": 3.2, "1.25 eV": 5.1, "1.5 eV": 9.4, "2 eV": 8.7, "3 eV": 12, "5 eV": 6.6}, "colour_CIELAB": {"L*": 65, "a*": 0, "b*": -2, "C*": 2}, "sunlight_absorbed_by_an_opaque_piece_percent": 62, "daylight_through_a_10_nm_film_percent": 42, "width_of_hyperbolic_range_eV": 0.57, "absorption_of_a_small_sphere_in_water_um2_per_um3": {"400 to 700 nm": 12, "700 to 1350 nm": 7.2}, "mean_interband_ε2_from_800_to_2500_nm": 5.4}, "structure": {"cell": {"a": 4.141, "b": 10.537, "c": 14.777}, "sites": [["Ca", "4c", 0, 0.0715, 0.25], ["Ca", "8f", 0, 0.3569, 0.0972], ["Pd", "8f", 0, 0.3558, 0.6155], ["P", "4c", 0, 0.7835, 0.25], ["P", "8f", 0, 0.0756, 0.0518]], "relaxed_in": "r²SCAN", "starting_structure": "a calculated one from the Alexandria database"}, "ground_state": {"method": "r²SCAN", "program": "dft", "energy_above_hull_meV_per_atom": 17, "magnetic_order": "none"}, "notes_on_the_results": {"notes": ["The free electrons' plasma energy is 2.71 eV (3.9 along a, 1.6 along b and 1.9 along c). The plasmon is given for light polarised along a, where the crystal conducts best. That polarisation's ε₁ first rises through zero at 1.23 eV, but with an ε₂ of 3.9 that is too damped to count as a plasmon. With such a loss a zero counts only if its width is under a fifth of its energy, and this one's width is 0.25 eV, which depends on the assumed damping. The lowest zero that is sharp, or has little loss, is the plasmon at 15.43 eV.", "Up to 8 eV, the mean ε₂ of the transitions between bands has a local peak of 12 at 3.1 eV. For light polarised along a, the ε₂ of the transitions between bands is already over 1 at 0.3 eV, the lowest energy that is looked at, so no onset is given. A clear window, in which it stays under 1 just above the plasmon, is looked for only where the plasmon lies under 5 eV.", "At 633 nm, depending on the polarisation, it reflects 32% along a, 33% along b and 39% along c, a contrast of 7 points.", "Between 0.5 and 5 eV, a small sphere of it in water absorbs with its most prominent peak at 1.15 eV, where its cross-section for each volume is 11 μm² per μm³ and ε is −2.8 + 4.1i for the polarisation that absorbs most. By 5 eV that cross-section has risen further, to 56. The sphere's plasmon needs ε₁ near −3.5 and a small ε₂.", "From 0.52 eV to 1.09 eV the crystal is hyperbolic: ε₁ is negative for one polarisation and positive for another, and in both larger in size than ε₂. The loss matters least at 0.72 eV, where ε is −26 + 9.3i along a, 9.6 + 2.0i along b and −0.09 + 5.9i along c. Its lower end is set by the positive ε₁, and just beyond it ε is 3.4 + 3.9i along b. Its upper end is set by the negative ε₁, and just beyond it ε is −4.4 + 4.5i along a."]}, "run_times": {"this_property": ["r²SCAN single point with independent-particle optics (16 atoms, 192 k-points, 225 bands, k·p interpolation between the k-points): 6.4 min on 4 vCPUs (AMD EPYC)."]}}